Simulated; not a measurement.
{"formula": "CdPtGeO5", "space_group": "C2/c", "property": "point defect", "of": {"defect": "Ge vacancy"}, "method": {"name": "HSE06 supercell at one k-point, with the atoms held where r²SCAN left them after a search in PBEsol, and corrected for its size", "program": "VASP 6.6.1, with our DFT code for the band gap and the permittivities, and pydefect 0.10.1 for the correction"}, "notes": ["Charges from +2 to −4 were calculated, in a supercell of 80 atoms whose images lie 10.1 Å apart. There, at one mean-value k-point, away from Γ, VASP relaxed 37 defect structures with PBEsol, and then, with r²SCAN, the best at each charge that the defect held. A relaxation stops, often at its first step in the second functional, once it is predicted to gain under 4 meV more in the first or 8 meV in the second, and that gain is counted. One that runs out of steps may have up to 50 meV left. The size correction (after Kumagai and Oba) uses a static permittivity of 9.5 to 16.1 by axis.", "The remaining notes are on the crystal's structure and ground state.", "The gap of an oxide of Zn, Cd, In or tetravalent Sn in r²SCAN is often half the real one."], "caution": "Some of these results are doubtful; see the notes after them.", "values": {"stable_charges": null, "transition_levels": null}, "structure": {"cell": {"a": 6.69, "b": 8.858, "c": 7.206, "beta": 114.86}, "sites": [["Cd", "4e", 0, 0.3355, 0.25], ["Pt", "4a", 0, 0, 0], ["Ge", "4e", 0, 0.6848, 0.25], ["O", "4e", 0, 0.0933, 0.25], ["O", "8f", 0.1149, 0.2054, 0.6159], ["O", "8f", 0.1835, 0.4458, 0.9252]], "relaxed_in": "r²SCAN", "starting_structure": "a calculated one from the Alexandria database"}, "ground_state": {"method": "r²SCAN", "program": "our DFT code", "energy_above_hull_meV_per_atom": 38, "magnetic_order": "none"}, "notes_on_the_results": {"notes": ["VASP then ran HSE06 on four of the defect's structures and on the perfect cell, with the atoms held. Those are the states that were stable in r²SCAN or might become so, and the hybrid hasn't tested any other charge. The valence-band top is the perfect cell's highest level, moved by r²SCAN's step from its k-point to the true top, and the gap of 2.4 eV is HSE06's by our DFT code. These values leave out spin–orbit coupling, which widens the ground state's gap by 0.07 eV.", "Its levels in HSE06 aren't settled, since not every run finished soundly.", "Counting from the valence-band top, the study from r²SCAN's energies, in the same gap, has (0/−1) not settled; (−1/−2) at 0.79 eV; (−2/−4) unsettled at 1.38 eV. Not all of that study's levels are settled.", "These further numbers aren't settled. By HSE06's own states, at −1, −2 and −4, (−1/−2) lies 0.36 eV above the valence-band top, and (−2/−4) lies 0.94 eV below the conduction-band bottom."], "on_the_method": {"known_error": "This sort of defect wasn't checked systematically, but donors' levels deeper than 0.1 eV were 0.3 eV from measured ones on average, and anion vacancies' 0.5 eV."}}, "run_times": {"this_property": ["Our DFT code, r²SCAN single point (16 atoms, 48 k-points): 11 s on 4 vCPUs (Intel Xeon).", "Our DFT code, HSE06 single point with band energies (16 atoms, 84 k-points, bands at 4 k-points): 83 s on 16 vCPUs (AMD EPYC).", "Our DFT code, r²SCAN single point with band energies (16 atoms, 120 k-points, bands at 4 k-points): 18 s on 4 vCPUs (Intel Xeon).", "Our DFT code, r²SCAN DFPT Γ-point phonons, permittivity and Born charges with their ground state (16 atoms, 144 k-points, further k-points of its own for the field's response): 2.0 min on 16 vCPUs (AMD EPYC).", "pydefect, finite-size charge corrections, 41 runs: 2 to 4 s each on 4 vCPUs, summing to 95 s.", "Its runs, timed or not, include those on the perfect crystal, and the semilocal search for the defect's structures."]}}